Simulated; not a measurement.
{"formula": "ScTi3Zn4", "space_group": "P4/mmm", "property": "orbital make-up of the electronic states", "method": {"name": "r²SCAN, with Löwdin's projections of the states", "program": "our DFT code", "known_error": "In our tests on 61 crystals, our DFT code and VASP agreed within 0.05 eV on a centre and 1 point on a share nine times in ten, but another choice of orbitals often changes a share by 10 to 60% of itself, and typically moves a centre by 0.1 eV, or by 0.3 for an early metal's d and 0.7 for a metal's p."}, "notes": ["Our DFT code projects the states on free atoms' orbitals, made orthogonal by Löwdin's method, and our own script averages over energy, so counts and shares are approximate.", "A shell's centre is the mean energy of the middle 80% of its filled states, over all its element's atoms, and its marks are the means around their 10% and 90% points. Its count includes its share of the bonds, so a formally empty shell has one too.", "In our tests against measurement (in arXiv:1505.05245 and arXiv:2007.11150), r²SCAN put the d states of Zn and Cd 1.6 to 3.2 eV too high.", "Energies are from the Fermi level, and states are counted down to −17 eV. A shell may have gaps between its marks, so its centre is a mean and needn't be a level. Weight in a distant band can pull a mark far out, and the centre too.", "Densities of states are of both spins, and are converged to about 5%, except beside narrow peaks and in dips. Those at the Fermi level are averaged over about 0.1 eV, so beside a steep edge they take in its tail.", "The rest of the states lies in shells that aren't named, such as most elements' outer s, or in no orbital, as between the atoms. Most metals' empty p shells aren't projected on, so their neighbours' counts and shares take in part of that weight.", "The d shell of Sc is wide enough to take in part of the neighbours' states, so its weight in the filled states and at the Fermi level can be too high.", "The remaining notes are on the crystal's structure and ground state.", "r²SCAN can give a metal moments that are too large, or that the real one lacks, and can choose the wrong order."], "caution": "The crystal's structure or ground state is in some doubt; see the notes after the results.", "values": {"filled_shells": {"Sc 3d": {"electrons_per_atom": 2.3, "centre_eV": -1.65, "lower_mark_eV": -5.0, "upper_mark_eV": -0.3}, "Ti 3d": {"electrons_per_atom": 3.2, "centre_eV": -1.37, "lower_mark_eV": -4.3, "upper_mark_eV": -0.3}, "Zn 3d": {"electrons_per_atom": 9.9, "centre_eV": -7.28, "lower_mark_eV": -7.5, "upper_mark_eV": -7.0}}, "states_at_the_fermi_level_per_eV_per_atom": 0.33, "mean_states_per_eV_per_atom_in_ranges_from_the_fermi_level": {"−1.5 to 0 eV": 0.8, "−0.3 to 0 eV": 0.67, "0 to 0.3 eV": 0.29, "0 to 1.5 eV": 0.88}, "shares_at_the_fermi_level_percent": {"Ti 3d": 63, "Sc 3d": 16, "Zn 3d": 1, "the rest": 20}, "states_at_the_fermi_level_per_eV_per_atom_of_its_element": {"Sc 3d": 0.43, "Ti 3d": 0.55, "Zn 3d": 0.008}}, "structure": {"cell": {"a": 4.528, "c": 6.316}, "sites": [["Sc", "1a", 0, 0, 0], ["Ti", "1b", 0, 0, 0.5], ["Ti", "1c", 0.5, 0.5, 0], ["Ti", "1d", 0.5, 0.5, 0.5], ["Zn", "4i", 0, 0.5, 0.2602]], "relaxed_in": "r²SCAN", "starting_structure": "a calculated one from the Alexandria database"}, "ground_state": {"method": "r²SCAN", "program": "our DFT code", "energy_above_hull_meV_per_atom": 37, "magnetic_order": "antiferromagnetic"}, "notes_on_the_results": {"notes": ["Within 1.5 eV of the Fermi level the density of states, per eV and atom and averaged over about 0.1 eV, is highest (1.73) at +1.20 eV. Within 1.5 eV of the Fermi level it is lowest (0.27) at +0.10 eV.", "The remaining notes are on the crystal's structure and ground state.", "In its magnetic order, a distortion strains the crystal by up to 1.6%, which is averaged out in the structure that is given."]}, "run_times": {"this_property": ["Our DFT code, r²SCAN single point with density of states (16 atoms, 6×6×6 k-mesh, 1,210-point k-mesh for the density of states, spin-polarised): 70 s on 16 vCPUs (AMD EPYC)."]}}